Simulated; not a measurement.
{"formula": "Cs9AlO4", "space_group": "I4/mcm", "property": "Bader charges", "method": {"name": "r²SCAN+rVV10, with Bader's analysis of the density", "program": "our DFT code", "known_error": "In our tests on over 100 crystals, our DFT code's and VASP's mean charges of an element differed by 0.01 e in the median, and by about 0.3 e at most, in perchlorates, where our DFT code's match a calculation with all the electrons."}, "notes": ["Sites are numbered by element in the order of the structure's list, and are given only where an element's atoms differ by 0.05 e or more.", "A Bader charge is not an oxidation state: in a salt it's usually smaller, and in an alloy it also counts how the atoms share the space.", "Our own script averages the atoms' charges, and gives any maximum of the density on a bond between two like atoms of a non-metal or metalloid to those atoms.", "Electrons between the atoms, as in an electride, count as an atom's unless the density has a maximum there."], "caution": "The crystal's structure or ground state is in some doubt; see the notes after the results.", "values": {"mean_charges_e": {"Cs": 0.43, "Al": 2.52, "O": -1.6}, "charges_of_unlike_sites_e": {"Cs1": -0.67, "Cs2": 0.68, "Cs3": 0.47, "Cs4": 0.56}, "mean_basin_volumes_Å3": {"Cs": 73.0, "Al": 3.7, "O": 18.6}}, "structure": {"cell": {"a": 15.483, "c": 12.271}, "sites": [["Cs", "4c", 0, 0, 0], ["Cs", "8h", 0.081, 0.581, 0], ["Cs", "8h", 0.3391, 0.8391, 0], ["Cs", "16j", 0.2754, 0, 0.25], ["Al", "4b", 0, 0.5, 0.25], ["O", "16l", 0.0662, 0.5662, 0.3364]], "relaxed_in": "r²SCAN+rVV10", "starting_structure": "a calculated one from the Materials Project"}, "ground_state": {"method": "r²SCAN+rVV10", "program": "our DFT code", "energy_above_hull_meV_per_atom": 0, "magnetic_order": "ferromagnetic", "kind_of_order_is_decided_in_this_method": false}, "notes_on_the_results": {"notes": ["The remaining notes are on the crystal's structure and ground state.", "The magnetic order is undecided, since no order with opposed spins was tried. DFT often gives a metal weak moments that the real one lacks, so this one's may not be real."]}, "run_times": {"this_property": ["Our DFT code, r²SCAN+rVV10 single point with Bader charges (28 atoms, 4×4×4 k-mesh, spin-polarised): 2.1 min on 16 vCPUs (AMD EPYC)."]}}